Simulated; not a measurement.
{"material": "amorphous Ge₃₁Te₆₉", "nominal_atomic_percent": {"Ge": 31.0, "Te": 69.0}, "how_its_cells_were_made": "A learned potential (a NEP) cooled 6 melts of about 100 atoms (starting temperature 1200 K) at 0.7 to 2.1 K/ps, under 0.3 GPa, and another, PET-MAD, annealed them. VASP, in r²SCAN+rVV10 without spin, then relaxed each glass's atoms and volume at 0 K. The melts were cooled under a load, which was chosen to bring six trial glasses near their measured densities. So fast a quench leaves more disorder than a real glass has, and the composition may really crystallise or unmix.", "cell": "Number 3 of 6. One cell's values scatter about the glass's.", "atoms_in_the_cell": {"Ge": 31, "Te": 69}, "structure": {"method": "A learned potential's quench, last relaxed in r²SCAN+rVV10 by our DFT code.", "cubic_cell_side_angstrom": 15.133, "positions_angstrom": {"Ge": [[4.85, 14.49, 10.54], [5.43, 8.13, 8.3], [4.66, 3.91, 1.37], [10.53, 6.37, 12.73], [2.05, 5.34, 3.38], [5.13, 13.72, 6.52], [6.84, 0.97, 10.51], [13.99, 11.38, 11.35], [14.87, 7.96, 1.77], [12.71, 1.01, 10.27], [13.62, 9.58, 7.04], [4.82, 10.09, 5.35], [8.91, 14.76, 2.19], [6.77, 10.2, 9.34], [2.58, 5.66, 10.02], [10.53, 12.46, 9.92], [1.26, 8.44, 12.18], [11.22, 9.22, 15.12], [0.8, 0.25, 3.38], [12.12, 14.1, 8.99], [6.2, 6.39, 4.53], [6.09, 0.17, 14.04], [13.75, 13.33, 5.55], [10.06, 4.18, 9.48], [4.2, 9.55, 13.43], [12.77, 6.61, 4.79], [3.98, 2.23, 8.69], [7.52, 11.81, 13.08], [14.42, 3.81, 11.43], [10.69, 10.3, 8.69], [12.18, 0.7, 2.64]], "Te": [[0.75, 7.49, 9.73], [9.78, 12.35, 2.88], [3.23, 8.91, 7.05], [8.92, 8.53, 9.19], [11.62, 12.35, 12.25], [6.63, 6.07, 7.04], [2.4, 10.79, 11.94], [14.01, 8.75, 13.45], [10.5, 11.92, 0.17], [10.6, 5.62, 5.93], [8.33, 5.31, 3.39], [8.22, 0.86, 12.75], [12.99, 13.01, 2.98], [10.72, 5.93, 0.18], [1.92, 7.91, 3.16], [8.96, 8.04, 0.74], [14.54, 13.25, 9.4], [11.17, 2.59, 4.32], [4.37, 10.82, 0.59], [11.86, 5.82, 8.48], [11.51, 14.24, 6.5], [10.61, 0.65, 0.53], [14.42, 0.03, 12.06], [0.19, 11.3, 6.13], [5.52, 8.58, 3.26], [4.41, 4.45, 4.13], [10.46, 8.96, 12.47], [1.63, 4.23, 1.06], [0.52, 4.03, 5.08], [8.53, 5.36, 11.28], [12.97, 9.38, 9.66], [3.01, 7.24, 13.78], [4.78, 1.2, 6.34], [1.76, 4.29, 12.1], [13.93, 2.38, 13.57], [7.6, 13.13, 5.75], [14.64, 7.23, 6.5], [0.31, 0.18, 5.91], [3.78, 12.4, 4.65], [8.0, 12.8, 9.79], [14.37, 2.62, 9.06], [5.77, 3.33, 10.3], [0.19, 10.13, 0.36], [8.72, 1.02, 4.42], [4.8, 6.9, 10.55], [0.6, 13.02, 2.31], [2.61, 4.26, 7.8], [10.9, 2.56, 11.36], [14.94, 6.12, 15.01], [8.5, 0.48, 8.55], [12.92, 6.06, 11.52], [11.26, 10.04, 6.12], [7.19, 4.41, 14.4], [5.59, 6.33, 0.49], [7.14, 11.08, 0.59], [8.62, 3.13, 7.59], [7.46, 3.17, 1.86], [14.41, 1.66, 1.75], [2.63, 0.12, 0.23], [4.94, 13.17, 12.88], [4.09, 1.87, 13.86], [7.23, 10.47, 6.45], [13.53, 4.5, 3.4], [3.22, 0.98, 2.85], [6.39, 14.82, 1.46], [2.57, 0.66, 10.2], [6.54, 9.37, 12.31], [12.5, 8.41, 2.88], [4.48, 12.56, 8.77]]}}, "density": {"method": "The volume that VASP's r²SCAN+rVV10 gave after the learned potential's quench.", "known_error": "It was about 4% under the measured density in 32 chalcogenide glasses and films.", "g_per_cm3": 5.3}, "thermal_conductivity": {"method": "Calculated by the harmonic theory of Allen and Feldman, in r²SCAN+rVV10 without spin, by our plane-wave PAW DFT code. That relaxed the cell's atoms again at its volume, to 0.003 eV/Å, and found its force constants by perturbation theory, at 300 eV and Γ. They were interpolated to 4×4×4 wavevectors. The long-ranged forces of the Born charges are left out in this cell, where the filled and empty levels at that k-point, which may be a defect's, lie within 0.5 eV, and the levels there are smeared by 0.05 eV. A mode's diffusivity sums its couplings to the others by the heat flux, and we gave that sum's delta function a Gaussian's standard deviation of 0.28 meV, which is four spacings of the lower half of the modes. The modes have Bose–Einstein statistics, and the structure is frozen at every temperature. Anharmonicity, the long free paths of sound waves, any electrons' heat and a film's interfaces are left out.", "known_error": "It usually reads low, and it failed its check on changes. For about 35 chalcogenide glasses and films at room temperature, it gave a median of about 0.75 of the measured value, and 0.6 to 1.15 for eight in ten. Most bulk selenides read about 0.7, as did Ge₂Sb₂Te₅, the best-measured film, while one laboratory's films and two Te-rich glasses mostly read high. It followed the changes among bulk Ge–Ga–Se glasses, but among like tellurides it did worse than assuming none. Other temperatures are unchecked, and many such glasses soften or crystallise below 600 K.", "at_300_k_w_per_m_k": 0.131, "along_x_y_and_z_at_300_k_w_per_m_k": [0.119, 0.153, 0.121], "by_temperature_w_per_m_k": {"100 K": 0.123, "150 K": 0.128, "200 K": 0.129, "250 K": 0.13, "300 K": 0.131, "400 K": 0.131, "500 K": 0.131, "600 K": 0.131}}, "notes_on_the_results": {"remarks": ["1 of the 6 melts showed Bragg peaks at first, and ended amorphous only when cooled again, faster."]}, "run_times": ["r²SCAN+rVV10 relaxation, perturbation theory and Allen–Feldman sums in our DFT code (100 atoms): 2,903 s on 16 vCPUs (AMD EPYC)."]}